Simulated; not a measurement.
{"formula": "YZr2Cu6", "space_group": "P6/mmm", "property": "relaxed structure and formation energy", "method": {"name": "r²SCAN", "program": "dft", "known_error": "On alloys and other crystals with few anions or none in our tests, it missed measured formation enthalpies by 0.05 eV per atom and volumes by 1.5% on average. Its competing phases and elements may have used any of our builds. Put on one zero, their energies agreed within 0.13 meV per atom in nine of ten, but about one magnetic run in fifty ended in another state."}, "notes": ["A learned potential took the relaxation's first steps, and DFT finished it. No distortion of lower symmetry was looked for, except any that an order of spins or orbitals brings, so the crystal may be unstable against one.", "The hull is built from a list of measured and predicted phases of these elements, in the same method. Most of those were relaxed by a learned potential and then loosely by DFT, which in a few left the potential's cell as it was.", "In our tests the cohesive energies of 22 transition metals missed by 0.4 eV per atom on average, and a compound carries its elements' errors in proportion.", "The states at the Fermi level are averaged over about 0.1 eV.", "The formation energy is relative to hcp Y (ferromagnetic in r²SCAN, unlike the real metal; the moments lower that metal by about 40 meV per Y atom), ω-Zr (lower in r²SCAN than its usual form) and fcc Cu.", "Our list of phases has no other structure of this formula, so none was compared."], "values": {"formation_energy_eV_per_atom": -0.137, "energy_above_hull_meV_per_atom": 66, "cohesive_energy_eV_per_atom": 4.46, "band_gap_eV": 0.0, "states_at_fermi_level_per_eV_per_atom": 0.66, "unenhanced_sommerfeld_coefficient_mJ_per_K2_per_mol_of_atoms": 1.55, "density_g_per_cm3": 7.53, "volume_Å3_per_atom": 15.98, "magnetic_order": "none", "dimensions_of_bonding": 3, "is_polar": false, "nearest_neighbours_Å": {"Cu–Cu": 2.4, "Zr–Cu": 2.88, "Y–Cu": 2.91}, "neighbours": {"Y": "12 Cu at 2.91 Å and 2 Y at 3.07 Å", "Zr": "12 Cu at 2.88 Å and 2 Zr at 3.07 Å", "Cu": "5 Cu (1 at 2.40, 2 at 2.48 and 2 at 3.07 Å), 4 Zr at 2.88 Å and 2 Y at 2.91 Å"}, "lowest_mixture_of_other_formulas": [{"formula": "Zr3Cu8", "space_group": "Pnma", "share_of_atoms": 0.376, "formation_energy_eV_per_atom": -0.181, "structure_is_from": "the Materials Project"}, {"formula": "YCu2", "space_group": "Imma", "share_of_atoms": 0.333, "formation_energy_eV_per_atom": -0.244, "structure_is_from": "the Materials Project"}, {"formula": "Zr7Cu10", "space_group": "Cmce", "share_of_atoms": 0.291, "formation_energy_eV_per_atom": -0.183, "structure_is_from": "the Materials Project"}], "energy_above_that_mixture_meV_per_atom": 66}, "structure": {"cell": {"a": 7.355, "c": 3.07}, "sites": [["Y", "1a", 0, 0, 0], ["Zr", "2c", "1/3", "2/3", 0], ["Cu", "6k", 0.3369, 0, 0.5]], "relaxed_in": "r²SCAN", "before_relaxation": {"source": "a calculated one from the Alexandria database", "space_group": "P6/mmm", "cell": {"a": 7.426, "c": 3.091}, "sites": [["Y", "1a", 0, 0, 0], ["Zr", "2c", "1/3", "2/3", 0], ["Cu", "6k", 0.3367, 0, 0.5]]}}, "notes_on_the_results": {"notes": ["No lower state came from starting with parallel or opposed spins. The first, coarse run had moments, which died in the relaxation."]}, "run_times": {"relaxation_and_ground_state": ["The learned potential PET-MAD, first guess at the structure, which DFT may not use (9 atoms): 14 s on 4 vCPUs (AMD EPYC).", "r²SCAN single point, 10 runs: from 9 s (9 atoms, 300 k-points, light settings) to 32 s (18 atoms, 150 k-points, spin-polarised, light settings) on 4 vCPUs (AMD EPYC), summing to 2.6 min.", "r²SCAN single point (18 atoms, 216 k-points, spin-polarised, light settings): 30 s on 16 vCPUs (AMD EPYC).", "r²SCAN relaxation, 3 runs (9 atoms): from 13 s (300 k-points, spin-polarised, 5 steps) to 14 s (784 k-points, 4 steps) on 16 vCPUs (AMD EPYC), summing to 40 s.", "r²SCAN single point with band energies (9 atoms, 351 k-points, bands at 152 k-points): 13 s on 4 vCPUs (AMD EPYC).", "Together these used 31 vCPU-minutes."]}}